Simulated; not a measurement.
{"formula": "AgScPaS4", "space_group": "Imma", "property": "orbital make-up of the electronic states", "method": {"name": "r²SCAN, with Löwdin's projections of the states", "program": "our DFT code", "known_error": "In our tests on 61 crystals, our DFT code and VASP agreed within 0.05 eV on a centre and 1 point on a share nine times in ten, but another choice of orbitals often changes a share by 10 to 60% of itself, and typically moves a centre by 0.1 eV, or by 0.3 for an early metal's d and 0.7 for a metal's p."}, "notes": ["Our DFT code projects the states on free atoms' orbitals, made orthogonal by Löwdin's method, and our own script averages over energy, so counts and shares are approximate.", "A shell's centre is the mean energy of the middle 80% of its filled states, over all its element's atoms, and its marks are the means around their 10% and 90% points. Its count includes its share of the bonds, so a formally empty shell has one too.", "In reality the 5f states of Pa are much changed by spin–orbit coupling and by correlation, which are left out, so their figures are only a rough guide.", "The shares of the highest filled and the lowest empty state are means over any states that are degenerate with them. Those within 0.3 eV can differ, since a flatter band nearby can outweigh that state.", "The rest of the states lies in shells that aren't named, such as most elements' outer s, or in no orbital, as between the atoms. Most metals' empty p shells aren't projected on, so their neighbours' counts and shares take in part of that weight.", "The d shells of Sc and Pa are wide enough to take in part of the neighbours' states, so their weight in the filled states can be too high.", "The remaining notes are on the crystal's structure and ground state.", "Few compounds of Pa have been made, so a missing competing phase is likelier than usual.", "A partly filled 5f shell has several states in r²SCAN, and a calculation can end in one that is up to 0.1 eV per atom above the lowest, with another gap and another ranking of the magnetic orders.", "r²SCAN puts the filled 5f levels of protactinium too high and the empty ones too low, so the real gap may be much wider than r²SCAN's.", "The ground state's band edges weren't searched for again with spin–orbit coupling, so its gap with that may be too wide. The ground state's two gaps alone don't show whether spin–orbit coupling has inverted the bands.", "With spin–orbit coupling a gap in r²SCAN is usually too narrow, unless the bands are inverted, so it needn't be nearer the real one than the gap without.", "r²SCAN can choose the wrong magnetic order, or give one to a crystal that really has none."], "caution": "The crystal's structure or ground state is in some doubt; see the notes after the results.", "values": {"filled_shells": {"Ag 4d": {"electrons_per_atom": 9.8, "centre_eV": -4.24, "lower_mark_eV": -5.3, "upper_mark_eV": -2.5}, "Sc 3d": {"electrons_per_atom": 1.6, "centre_eV": null, "lower_mark_eV": null, "upper_mark_eV": -2.4}, "Pa 6d": {"electrons_per_atom": 2.3, "centre_eV": null, "lower_mark_eV": null, "upper_mark_eV": -2.9}, "Pa 5f": {"electrons_per_atom": 1.8, "centre_eV": -1.27, "lower_mark_eV": -3.8, "upper_mark_eV": 0.0}, "S 3p": {"electrons_per_atom": 4.7, "centre_eV": -3.81, "lower_mark_eV": -5.3, "upper_mark_eV": -2.3}}, "shares_within_0.3_eV_of_the_valence_band_top_percent": {"Pa 5f": 95, "Sc 3d": 2, "S 3p": 1, "Pa 6d": 1, "the rest": 1}, "shares_within_0.3_eV_of_the_conduction_band_bottom_percent": {"Sc 3d": 50, "Pa 6d": 26, "Pa 5f": 10, "S 3p": 4, "Ag 4d": 1, "the rest": 10}, "shares_of_the_highest_filled_state_percent": {"Pa 5f": 98, "S 3p": 1}, "shares_of_the_lowest_empty_state_percent": {"Sc 3d": 45, "Pa 6d": 19, "S 3p": 4, "the rest": 32}}, "structure": {"cell": {"a": 7.572, "b": 8.148, "c": 10.929}, "sites": [["Ag", "4e", 0, 0.25, 0.6477], ["Sc", "4c", 0.25, 0.25, 0.25], ["Pa", "4a", 0, 0, 0], ["S", "8h", 0, 0.0309, 0.2481], ["S", "8i", 0.2419, 0.25, 0.0115]], "relaxed_in": "r²SCAN", "starting_structure": "a calculated one from the Alexandria database"}, "ground_state": {"method": "r²SCAN", "program": "our DFT code", "energy_above_hull_meV_per_atom": 37, "magnetic_order": "antiferromagnetic", "kind_of_order_is_decided_in_this_method": false}, "notes_on_the_results": {"notes": ["Part of Sc 3d lies far down, among the s bands, which pull its lower mark down to −10.0 eV, and can pull its centre too, which comes out at −4.02 eV, so neither is given as a value.", "Part of Pa 6d lies far down, among the s bands, which pull its lower mark down to −13.7 eV, and can pull its centre too, which comes out at −5.81 eV, so neither is given as a value.", "Energies are from the valence-band top, and states are counted down to −12 eV, or −17 for Sc 3d, Pa 6d and S 3p. A shell may have gaps between its marks, so its centre is a mean and needn't be a level. Weight in a distant band can pull a mark far out, and the centre too.", "The remaining notes are on the crystal's structure and ground state.", "The ground state's moments on protactinium are the spins alone, without the orbital moments that spin–orbit coupling brings. The real moments on protactinium, and their order, may be quite different, or they may vanish.", "The magnetic order is undecided, since the lowest states are too close to rank with confidence."]}, "run_times": {"this_property": ["Our DFT code, r²SCAN single point with density of states (28 atoms, 48 k-points, 280-point k-mesh for the density of states, spin-polarised): 4.6 min on 16 vCPUs (Intel Xeon)."]}}